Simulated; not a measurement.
{"formula": "IrPSe", "space_group": "Pbca", "property": "band gap", "method": {"name": "HSE06, without phonons or spin–orbit coupling, but for the values that name the coupling", "program": "dft", "known_error": "In our tests on nine compounds of Pd, Pt or Ir without moments, none an oxide, fluoride or chloride, HSE06 missed the measured gap by 0.3 eV on average, either way."}, "notes": ["In our tests on eight semiconductors of Ru or Ir, HSE06's gaps were 0.3 eV wider than measured on average, and r²SCAN's were the nearer in six.", "HSE06's band edges were sought on its k-mesh, at points where the ground state's bands lie at or near their edges, and where its own levels pointed to a narrower gap. So a place that symmetry doesn't fix is usually taken from those bands, and is only rough.", "The change that spin–orbit coupling makes to the gap is from HSE06 made self-consistent with it.", "Coordinates of k are in the reciprocal axes of the conventional cell."], "caution": "The crystal's structure or ground state is in some doubt; see the notes after the results.", "values": {"band_gap_eV": 2.33, "gap_type": "indirect", "valence_top_at": "near k = (0.01, 0.39, 0)", "conduction_bottom_at": "near k = (0.11, 0, 0)", "least_direct_gap_eV": 2.4, "least_direct_gap_at": "Γ", "band_gap_with_spin_orbit_eV": 2.31, "least_direct_gap_with_spin_orbit_eV": 2.36}, "structure": {"cell": {"a": 5.83, "b": 5.908, "c": 11.771}, "sites": [["Ir", "8c", 0.0167, 0.1843, 0.1187], ["P", "8c", 0.1208, 0.6808, 0.5666], ["Se", "8c", 0.115, 0.0829, 0.3244]], "relaxed_in": "r²SCAN", "starting_structure": "a guess, made by putting other elements into another crystal's structure, and relaxing or resizing it with learned potentials"}, "ground_state": {"method": "r²SCAN", "program": "dft", "energy_above_hull_meV_per_atom": 14, "band_gap_eV": 1.74, "band_gap_with_spin_orbit_eV": 1.7, "magnetic_order": "none"}, "notes_on_the_results": {"notes": ["The remaining notes are on the crystal's structure and ground state.", "The crystal lies 14 meV per atom above another structure of this formula, one from our own calculations in space group Pca2_1."]}, "run_times": {"this_property": ["HSE06 single point with band energies, 2 runs (24 atoms): 14 s (8 k-points, bands at 2 k-points) and 64 s (24 k-points, bands at 8 k-points) on 16 vCPUs.", "HSE06+SOC single point with band energies (24 atoms, 8 k-points, bands at 2 k-points): 2.6 min on 32 vCPUs (Intel Xeon).", "Together these used 1.7 vCPU-hours."]}}